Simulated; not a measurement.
{"formula": "SrLa4Pd4", "space_group": "I4/m", "property": "optical response and colour of a metal", "method": {"name": "r²SCAN", "program": "dft", "known_error": "In our tests on 21 metals, its reflectance near 633 nm missed the measured one by 4 percentage points in the median, but by 19 to 28 in copper, TiN and AuAl₂, and in an earlier test by 38 in VN."}, "notes": ["The spectrum is that of independent particles, without local fields or spin–orbit coupling. The free electrons' damping isn't calculated, but taken as 0.1 eV. The transitions between bands are smeared by 0.1 eV, and their lifetimes, which would smooth peaks and dips, are left out.", "A reflectance is a flat surface's at normal incidence, and the colour is that of its mirror reflection in daylight. They and ε are means over polarisations. The film is free-standing and has that mean ε, and the sunlight is AM1.5G. The sphere is far smaller than the wavelength, and a value for a range is a mean over photon energy.", "r²SCAN misplaces the f levels of La, so the transitions from or to them are unreliable.", "The lowest plasmon is taken as the first energy at which ε₁ rises through zero with an ε₂ under 2, or under 5 if that zero is sharp. The strongest peak of energy loss can lie far higher. Over 8 eV ε₁ often grazes zero, so the plasmon can be many eV wide, and another zero could have counted. Its energy hasn't been tested against measurement."], "values": {"unscreened_plasma_energy_of_free_electrons_eV": 2.93, "least_unscreened_plasma_energy_over_polarisations_eV": 2.5, "polarisation_of_plasmon_and_onset": "along c", "lowest_plasmon_eV": 10.55, "interband_onset_eV": null, "reflectance_percent": {"450 nm": 43, "550 nm": 42, "633 nm": 53, "650 nm": 56}, "permittivity_at_633_nm": {"ε1": -4.3, "ε2": 9.6}, "interband_ε2": {"0.5 eV": 53, "0.75 eV": 32, "1 eV": 31, "1.25 eV": 33, "1.5 eV": 22, "2 eV": 9.2, "3 eV": 8.8, "5 eV": 4.5}, "plasmonic_quality_−ε1/ε2_at_633_nm": 0.45, "colour_CIELAB": {"L*": 72, "a*": 7, "b*": 2, "C*": 7}, "sunlight_absorbed_by_an_opaque_piece_percent": 44, "daylight_through_a_10_nm_film_percent": 41, "width_of_hyperbolic_range_eV": 0.0, "absorption_of_a_small_sphere_in_water_um2_per_um3": {"400 to 700 nm": 25, "700 to 1350 nm": 5.8}, "mean_interband_ε2_from_800_to_2500_nm": 33}, "structure": {"cell": {"a": 9.726, "c": 5.94}, "sites": [["Sr", "2a", 0, 0, 0], ["La", "8h", 0.1792, 0.3885, 0], ["Pd", "8h", 0.112, 0.6914, 0]], "relaxed_in": "r²SCAN", "starting_structure": "a calculated one from the Alexandria database"}, "ground_state": {"method": "r²SCAN", "program": "dft", "energy_above_hull_meV_per_atom": 78, "magnetic_order": "none"}, "notes_on_the_results": {"notes": ["The free electrons' plasma energy is 2.93 eV (2.5 across c and 3.6 along c). The plasmon is given for light polarised along c, where the crystal conducts best. That polarisation's ε₁ first rises through zero at 0.65 eV, but with an ε₂ of 28 that is too damped to count as a plasmon. The lowest zero that is sharp, or has little loss, is the plasmon at 10.55 eV.", "Up to 8 eV, the mean ε₂ of the transitions between bands has a local peak of 9.0 at 4.3 eV. For light polarised along c, the ε₂ of the transitions between bands is already over 1 at 0.3 eV, the lowest energy that is looked at, so no onset is given. A clear window, in which it stays under 1 just above the plasmon, is looked for only where the plasmon lies under 5 eV.", "The absorption of a small sphere of it in water has no strong, clear peak between 0.5 and 5 eV, but rises to 117 μm² per μm³ by 5 eV. The sphere's plasmon needs ε₁ near −3.5 and a small ε₂.", "From 2.31 eV to 3.65 eV, ε₁ is negative for one polarisation and positive for another, and that is the widest of several such stretches. But to count as hyperbolic it has to be larger in size than ε₂ in both, and no such range is 0.05 eV wide. Within that stretch it comes nearest at 3.04 eV, where ε is 0.70 + 8.1i across c and −3.8 + 9.9i along c."]}, "run_times": {"this_property": ["r²SCAN single point with independent-particle optics (9 atoms, 256 k-points, 128-point k-mesh for the optics, 213 bands, k·p interpolation between the k-points): 2.8 min on 4 vCPUs (Intel Xeon)."]}}